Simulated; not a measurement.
{"formula": "Ba2LaTaO6", "space_group": "C2/m", "property": "relaxed structure and formation energy", "method": {"name": "r²SCAN", "program": "dft", "known_error": "On oxides and halides in our tests, it missed measured formation enthalpies by 0.07 eV per atom and volumes by 1% on average. Its competing phases and elements may have used any of our builds. Put on one zero, their energies agreed within 0.13 meV per atom in nine of ten, but about one magnetic run in fifty ended in another state."}, "notes": ["A learned potential took the relaxation's first steps, and DFT finished it. No distortion of lower symmetry was looked for, except any that an order of spins or orbitals brings, so the crystal may be unstable against one.", "The values with spin–orbit coupling rest on a further run, with no atom moved. All the others leave it out.", "The hull is built from a list of measured and predicted phases of these elements, in the same method. Most of those were relaxed by a learned potential and then loosely by DFT, which in a few left the potential's cell as it was.", "In our tests the cohesive energies of 22 transition metals missed by 0.4 eV per atom on average, and a compound carries its elements' errors in proportion.", "A label such as O1 counts that element's sites, in the structure's order.", "The formation energy is relative to bcc Ba, double hcp La, bcc Ta and O₂ molecules.", "In a wide-gap oxide of Ti, V, Nb, Ta, Mo or W, the gap in r²SCAN is typically 0 to 15% below the measured edge of absorption, by our tests."], "structure": {"cell": {"a": 10.533, "b": 6.094, "c": 6.169, "beta": 125.14}, "sites": [["Ba", "4i", 0.2479, 0, 0.7412], ["La", "2a", 0, 0, 0], ["Ta", "2d", 0, 0.5, 0.5], ["O", "4i", 0.2738, 0, 0.2023], ["O", "8j", 0.0394, 0.269, 0.3145]], "relaxed_in": "r²SCAN", "before_relaxation": {"source": "a calculated one from the Materials Project", "space_group": "C2/m", "cell": {"a": 10.544, "b": 6.094, "c": 6.171, "beta": 125.19}, "sites": [["Ba", "4i", 0.248, 0, 0.7421], ["La", "2a", 0, 0, 0], ["Ta", "2d", 0, 0.5, 0.5], ["O", "4i", 0.2734, 0, 0.2067], ["O", "8j", 0.0366, 0.2691, 0.3113]]}}, "values": {"formation_energy_eV_per_atom": -3.376, "energy_above_hull_meV_per_atom": 0, "cohesive_energy_eV_per_atom": 6.68, "band_gap_eV": 4.13, "gap_is_direct": false, "least_direct_gap_eV": 4.24, "density_g_per_cm3": 7.08, "volume_Å3_per_atom": 16.19, "magnetic_order": "none", "formation_energy_with_spin_orbit_eV_per_atom": -3.375, "band_gap_with_spin_orbit_eV": 4.12, "least_direct_gap_with_spin_orbit_eV": 4.23, "dimensions_of_bonding": 3, "is_polar": false, "nearest_neighbours_Å": {"Ta–O": 2.0, "La–O": 2.39, "Ba–O": 2.7}, "neighbours": {"Ba": "11 O at 2.70 to 3.38 Å [1 more O at 3.49 Å]", "La": "6 O at 2.39 Å [LaO₆ octahedron, angles 87 to 93°]", "Ta": "6 O at 2.00 Å [TaO₆ octahedron]", "O1": "1 Ta at 2.00 Å, 1 La at 2.39 Å and 3 Ba (1 at 2.70 and 2 at 3.09 Å)", "O2": "1 Ta at 2.00 Å, 1 La at 2.39 Å and 4 Ba (2 at 2.79 to 2.83 and 2 at 3.28 to 3.38 Å)"}, "shortest_distances_of_other_pairs_Å": {"Ba–Ta": 3.72, "Ba–La": 3.74}, "lowest_mixture_of_other_formulas": [{"formula": "Ba4Ta2O9", "space_group": "P6_3/m", "share_of_atoms": 0.75, "formation_energy_eV_per_atom": -3.232, "structure_is_from": "the Materials Project"}, {"formula": "La2O3", "space_group": "P-3m1", "share_of_atoms": 0.25, "formation_energy_eV_per_atom": -3.683, "structure_is_from": "the Materials Project"}], "energy_above_that_mixture_meV_per_atom": -31}, "notes_on_the_results": {"notes": ["Through its 11 O, Ba shares faces with 4 Ba, 3 La and 3 Ta, edges with 2 Ba, 1 La and 1 Ta, and corners with 10 Ba. Through its 6 O, La shares faces with 6 Ba, edges with 2 Ba, and corners with 6 Ta. Through its 6 O, Ta shares faces with 6 Ba, edges with 2 Ba, and corners with 6 La.", "Another structure of this formula, one from the Materials Project in space group P2_1/c, is level with the crystal, and has nearly the same volume.", "The relaxed crystal is itself among the listed phases, one from the Materials Project, and the Materials Project or the COD lists a sample in its space group.", "No moments survive from a start with parallel spins.", "The band gap is indirect, from a point near k = (0.68, 0.3, −0.59) to the zone-boundary point k = (1, 0, 0). The least direct gap lies at the zone-boundary point k = (1, 0, 0). Here k is in the reciprocal axes of the conventional cell."]}, "run_times": {"relaxation_and_ground_state": ["r²SCAN single point, 3 runs (10 atoms): from 8 s (48 k-points) to 15 s (6×6×6 k-mesh) on 4 vCPUs (Intel Xeon 6975P-C), summing to 34 s.", "r²SCAN relaxation (10 atoms, 60 k-points, 4 steps): 13 s on 4 vCPUs (Intel Xeon 6975P-C).", "r²SCAN single point with band energies, 3 runs (10 atoms, 60 k-points): from 12 s (bands at 45 k-points) to 15 s (bands at 54 k-points) on 4 vCPUs (Intel Xeon), summing to 41 s.", "r²SCAN+SOC single point with band energies (10 atoms, 48 k-points, bands at 12 k-points): 26 s on 4 vCPUs (Intel Xeon Platinum 8488C).", "Together these used 7.6 vCPU-minutes."]}}